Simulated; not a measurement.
{"reaction": "SeH(SH) → SeH + SH", "what": "Loss of SH from hydrido(sulfanyl)selenium as a radical, in the gas", "ligands": {"SH": "sulfanyl"}, "about": "Each species is calculated as one uncharged molecule in vacuum, in its lowest form found, whatever its form in a real solid, liquid or vapour. Molecules are chosen to fill series, and some have never been made.", "series": ["Loss of SH from MH(SH) as a radical, in the gas", "Loss of X from SeHX as a radical, in the gas", "Loss of SH from Se(SH)Z as a radical, in the gas"], "method": {"program": "The DFT code, in Gaussian basis sets, with all electrons and scalar relativity (X2C).", "structures": "Shapes, conformers and spins were searched with the learned potential OrbMol-v2. The lowest few of each spin were then relaxed in PBE0-D3(BJ), which also gave the harmonic vibrations. That used x2c-TZVPPall on C and H, and the energies' basis on other atoms.", "energies": "Single points on those structures, each with a search for lower electronic states, in x2c-TZVPPall (quadruple zeta from K on) with added diffuse functions, and with no counterpoise correction. Open shells are unrestricted, and so is a singlet where that lowers it. Each species has the spin that is lowest in ωB97M-V, which is the main method. ωB97M(2) is a double hybrid.", "CCSD(T)": "On restricted Hartree–Fock orbitals, in x2c-TZVPPall, plus MP2's change on going to x2c-QZVPPall with added diffuse functions. Hf to Hg instead have cc-pwCVTZ-PP and cc-pwCVQZ-PP, with core potentials. The valence is correlated, with any shells just under it, and the rest is frozen. It isn't extrapolated to a complete basis.", "thermal_terms": "An ideal gas at 1 bar, of rigid rotors with PBE0-D3(BJ)'s unscaled harmonic vibrations. The entropy of modes under about 100 cm⁻¹ is damped by Grimme's formula. Only one conformer counts, so entropies and free energies of floppy molecules are rough. All the methods share these terms, and the spin–orbit shift.", "charges_and_bond_orders": "Intrinsic charges and spin populations come from the DFT code's own form of intrinsic atomic orbitals, and bond orders are Wiberg–Mayer indices in similar orbitals.", "spin_orbit_coupling": "Only degenerate radicals' first-order lowering is counted, from their PBE0 orbitals, or for a free atom from the DFT code's built-in PBE atom."}, "check_against_measurements": "This reaction counts as unchecked, as the check had too few cases like it. On 36 measured main-group bond enthalpies (nearly all to H, halogens or alkyls, and none of them to Ga or In), ωB97M-V is off by a mean of 10 kJ/mol (3.1%), and passes the marks that were set beforehand.", "check_of_the_search": "Of 139 random reactions that were searched again, with 2.5 times the effort and other random starts, 0 of 263 species and 2 of 32 saddles came out over 4 kJ/mol lower. The largest fall in a barrier was 41 kJ/mol (13%). The reaction enthalpies moved by a mean of 0.1 kJ/mol (0.04%). That leaves out 1 whose repeat hadn't ended.", "products_less_reactants": {"enthalpy_at_298_K_kJ_per_mol": {"ωB97M-V": 231.5, "PBE0-D3(BJ)": 239.3, "r²SCAN-D4": 233.0, "ωB97M(2)": 235.9, "CCSD(T)": 228.1}, "agreement": "The 5 values agree on its sign. They span 11 kJ/mol, or 5% of ωB97M-V's.", "its_parts_kJ_per_mol": {"ωB97M-V electronic energy": 252.6, "spin–orbit shift": -12.9, "PBE0-D3(BJ) zero-point energy": -14.3, "heating to 298 K": 6.1}, "PBE0-D3(BJ)_entropy_at_298_K_J_per_mol_K": 124, "ωB97M-V_Gibbs_energy_at_1_bar_kJ_per_mol": {"298 K": 195, "500 K": 169, "700 K": 144}, "D3(BJ)_dispersion's_part_of_PBE0's_value_kJ_per_mol": 4.8}, "the_broken_bond_in_PBE0-D3(BJ)": {"ligand": "SH", "distances_Å": {"Se–S": 2.19}, "bond_order": 1.03, "relaxed_force_constant_N_per_m": 236, "ligand's_intrinsic_charge_e": -0.05, "ligand's_Bader_charge_e": -0.12, "electronic_energy_to_part_the_unrelaxed_fragments_kJ_per_mol": 260, "their_relaxation_afterwards_kJ_per_mol": {"the rest": 0, "the ligand": 0}}, "ceilings_on_the_rate": {"method": "A rough ceiling, as no path was searched: the equilibrium constant, times the rate at which the two products would rejoin if every collision of hard spheres 5 Å across did so, and at most kT/h. A barrier to rejoining, a change of spin or the need to line up makes the real rate lower, perhaps by powers of ten. It's the forward rate alone, in the high-pressure limit, so a small molecule at a reactor's pressure can be far slower, and a surface far faster. The rates aren't checked against measurements, and an error of 10 kJ/mol changes one 8-fold at 300 °C. The methods share their entropies, whose error can be tenfold too, and isn't in the spread.", "200 °C": {"log10_of_the_rate_per_s": {"ωB97M-V": -9.2, "PBE0-D3(BJ)": -10.0, "r²SCAN-D4": -9.3, "ωB97M(2)": -9.6, "CCSD(T)": -8.8}, "spread_across_methods_in_powers_of_ten": 1.2, "in_ωB97M-V": {"set_by": "the products' parting", "ΔH_kJ_per_mol": 233, "log10_of_the_prefactor_of_exp(−ΔH/RT)_per_s": 16.5}}, "300 °C": {"log10_of_the_rate_per_s": {"ωB97M-V": -4.7, "PBE0-D3(BJ)": -5.4, "r²SCAN-D4": -4.9, "ωB97M(2)": -5.1, "CCSD(T)": -4.4}, "spread_across_methods_in_powers_of_ten": 1.0, "in_ωB97M-V": {"set_by": "the products' parting", "ΔH_kJ_per_mol": 233, "log10_of_the_prefactor_of_exp(−ΔH/RT)_per_s": 16.5}}, "400 °C": {"log10_of_the_rate_per_s": {"ωB97M-V": -1.6, "PBE0-D3(BJ)": -2.2, "r²SCAN-D4": -1.7, "ωB97M(2)": -1.9, "CCSD(T)": -1.3}, "spread_across_methods_in_powers_of_ten": 0.9, "in_ωB97M-V": {"set_by": "the products' parting", "ΔH_kJ_per_mol": 233, "log10_of_the_prefactor_of_exp(−ΔH/RT)_per_s": 16.5}}}, "species": [{"species": "SeH(SH)", "name": "hydrido(sulfanyl)selenium", "formula": "H2SSe", "spin": "singlet", "starts_relaxed": {"by the learned potential": 24, "by DFT, until clearly higher": 3}, "in_PBE0-D3(BJ)": {"bonds_to_the_centre": [{"ligand": "H", "count": 1, "distances_Å": {"Se–H": 1.472}, "bond_order": 0.96, "relaxed_force_constant_N_per_m": 332, "ligand's_intrinsic_charge_e": 0.08}, {"ligand": "SH", "count": 1, "distances_Å": {"Se–S": 2.19}, "bond_order": 1.03, "relaxed_force_constant_N_per_m": 236, "ligand's_intrinsic_charge_e": -0.05}], "angles_degrees": {"H–Se–S": [97]}, "centre's_charge_e": {"intrinsic": -0.03, "Bader": 0.21}, "dipole_moment_D": 1.0, "highest_filled_level_eV": -7.2, "orbital_gap_eV": 5.7, "zero_point_energy_kJ_per_mol": 45.0, "entropy_at_298_K_J_per_mol_K": 277, "strongest_harmonic_infrared_bands_[cm⁻¹,km/mol]": [[404, 8], [419, 1], [785, 5], [847, 3], [2384, 15]], "atoms_Å": "Se 0.000 0.000 0.000; H -0.554 -0.736 1.148; S -1.822 1.100 -0.514; H -1.601 2.187 0.246"}}, {"species": "SeH", "name": "selenium monohydride", "formula": "HSe", "spin": "doublet", "⟨S²⟩_in_ωB97M-V": 0.753, "starts_relaxed": {"by the learned potential": 8, "by DFT, until clearly higher": 1}, "in_PBE0-D3(BJ)": {"bonds_to_the_centre": [{"ligand": "H", "count": 1, "distances_Å": {"Se–H": 1.468}, "bond_order": 0.99, "relaxed_force_constant_N_per_m": 346, "ligand's_intrinsic_charge_e": 0.09}], "centre's_charge_e": {"intrinsic": -0.09, "Bader": 0.09}, "centre's_intrinsic_spin_population": 1.02, "dipole_moment_D": 0.48, "highest_filled_level_eV": -6.99, "orbital_gap_eV": 2.6, "zero_point_energy_kJ_per_mol": 14.5, "entropy_at_298_K_J_per_mol_K": 205, "strongest_harmonic_infrared_bands_[cm⁻¹,km/mol]": [[2429, 10]], "atoms_Å": "Se 0.000 0.000 0.000; H -0.220 0.365 1.405"}}, {"species": "SH", "name": "sulfanyl radical", "formula": "HS", "smiles": "[SH]", "spin": "doublet", "⟨S²⟩_in_ωB97M-V": 0.753}], "run_times": ["search over shapes, conformers and spins, with the learned potential OrbMol-v2, 3 runs (2 to 4 atoms): 11 to 15 s each on 4 vCPUs (AMD EPYC).", "PBE0-D3(BJ) relaxations and vibrations, in the DFT code, 3 runs (2 to 4 atoms): 5 to 79 s each on 4 vCPUs (AMD EPYC).", "single points in four functionals, with PBE0's charges and bond orders, in the DFT code, 3 runs (2 to 4 atoms): 8 to 32 s each on 4 vCPUs (AMD EPYC).", "CCSD(T) in a triple-zeta basis, and MP2 in a quadruple-zeta one, in the DFT code, 3 runs (2 to 4 atoms): 4 to 11 s each on 4 vCPUs (AMD EPYC).", "PBE0-D3(BJ) single points of the two unrelaxed fragments, in the DFT code (2 atoms): 6 s on 4 vCPUs (AMD EPYC)."]}